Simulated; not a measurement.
{"formula": "Li3SmSb2", "space_group": "P-3m1", "property": "point defect", "of": {"defect": "Fe on Li's site", "site": ["Li", "2d", "1/3", "2/3", 0.1463]}, "method": {"name": "r²SCAN supercell at one k-point, searched from several starting structures in PBEsol, corrected for its size, and set against HSE06's band edges", "program": "VASP 6.6.1, with our DFT code for the band edges and the permittivity, and pydefect 0.10.1 for the correction", "known_error": "Twenty-nine levels of Ti to Cu, nearly all in tetrahedral semiconductors, were 0.2 eV from measured ones on average, but both in gaps of over 3.5 eV were 0.8 too high; formation energies were 0.5 eV off for Schottky and Frenkel pairs, nearly all in halides, and a like calculation of neutral oxygen vacancies was 0.8 eV off; those tests had no host whose gap r²SCAN closes."}, "notes": ["Charges from +3 to −1 were calculated, in a supercell of 54 atoms whose images lie 10.7 Å apart. There, at one mean-value k-point, away from Γ, VASP relaxed 26 defect structures with PBEsol, and then, with r²SCAN, the best at each charge that the defect held. A relaxation stops, often at its first step in the second functional, once it is predicted to gain under 4 meV more in the first or 8 meV in the second, and that gain is counted. One that runs out of steps may have up to 50 meV left. The size correction (after Kumagai and Oba) uses a static permittivity of 26 to 29 by axis, from our DFT code's perturbation theory with r²SCAN. That functional gives this crystal next to no gap, so the permittivity is a rough one, from a coarse k-mesh that avoids the points of high symmetry, and with the response to a field in HSE06. Of two sites it is on the one that is lowest at a charge of +1, by 0.93 eV in PBEsol. Its other charges were started only there, and on another site its levels may differ.", "The remaining notes are on the crystal's structure and ground state.", "Sm is calculated as trivalent, with its 4f electrons held in the core, so their moment and levels are left out. Its PAW file is pslibrary's, regenerated with an added f projector that was set by agreement with VASP.", "The ground state's values with spin–orbit coupling are our DFT code's without it, plus the changes that VASP finds in r²SCAN, since our DFT code can't add it with our PAW files that hold 4f electrons in the core."], "caution": "Some of these results are doubtful; see the notes after them.", "values": {"stable_charges": [0], "further_charges_may_be_stable": true, "transition_levels": [], "formation_energy_with_fermi_level_at_valence_band_top_eV": {"+2": 1.48, "+1": 0.95, "0": 0.93, "-1": 1.27}, "formation_energy_with_fermi_level_in_mid_gap_eV": 0.93, "growth_for_these_energies": {"favours_the_defect": "most", "chemical_potentials_from_elements_at_0_K_eV": {"Fe": 0.0, "Li": -1.01}, "in_equilibrium_with": ["elemental Fe", "solid LiSmSb₂ from OQMD"]}, "unpaired_electrons": {"0": 3}}, "structure": {"cell": {"a": 4.567, "c": 7.279}, "sites": [["Li", "1a", 0, 0, 0], ["Li", "2d", "1/3", "2/3", 0.1463], ["Sm", "1b", 0, 0, 0.5], ["Sb", "2d", "1/3", "2/3", 0.7526]], "relaxed_in": "r²SCAN", "starting_structure": "a calculated one from the Materials Project"}, "ground_state": {"method": "r²SCAN", "program": "our DFT code", "energy_above_hull_meV_per_atom": 0, "magnetic_order_without_4f_moments": "none"}, "notes_on_the_results": {"notes": ["Aligned by the mean electrostatic potential, HSE06's valence-band top lies 0.13 eV below r²SCAN's, and its conduction-band bottom 0.01 eV below r²SCAN's, whose bands overlap by 0.04 eV with the supercell's settings. Since its bands meet or nearly do, r²SCAN's edges needn't be the same states as HSE06's, so whatever rests on them is rough. Spin–orbit coupling is left out, and may narrow that gap by up to a few tenths of an eV. The 4f electrons of Sm are held in the core, so any band edge, level or trapping that they would bring is left out. Unless it is said below, a deep level stays put while those edges move, so its depth changes by that edge's shift.", "The defect is neutral at every Fermi level, with no level in the gap. No positive state was found to be stable in the gap (though the crossing (+1/0) lies only 0.02 eV inside the valence band). No negative state was found to be stable in the gap (though the crossing (0/−1) lies only 0.26 eV inside the conduction band).", "At a charge of 0, with three unpaired electrons and 95% of the atoms' spin on one Fe, it has 4 Sb at 2.69 to 2.88 Å and 3 Li at 2.88 Å, where Li had 4 Sb at 2.74 to 2.87 Å and 3 Li at 2.84 Å.", "Where Fe has a partly filled d or f shell, its levels are less sure, since r²SCAN misplaces such a shell. At a charge of +2 a state with three unpaired electrons lay lowest in PBEsol, but had some of its charge in a band. So the one that was kept, with five unpaired electrons, may be an excited state, and that charge more stable than it seems.", "With the Fermi level at the valence-band top, the formation energy is 3.60 eV at a charge of +3. By these runs that charge is never stable, and in a larger cell the defect may not keep it.", "At a charge of −1, where it isn't stable, the last carriers may be the band's own, which only so small a cell holds near the defect. Only the nearest neighbours are listed, so longer bonds may be left out.", "The remaining notes are on the crystal's structure and ground state.", "The ground state's bands, in r²SCAN, touch or overlap only slightly, and that functional can close a real gap."]}, "run_times": {"this_property": ["Our DFT code, r²SCAN single point, 2 runs (6 atoms): 6 s (100 k-points) and 9 s (320 k-points) on 4 vCPUs (Intel Xeon).", "Our DFT code, HSE06 single point (6 atoms, 144 k-points): 17 s on 16 vCPUs (AMD EPYC).", "Our DFT code, r²SCAN single point with band energies (6 atoms, 196 k-points, bands at 4 k-points): 7 s on 4 vCPUs (Intel Xeon).", "Our DFT code, r²SCAN DFPT permittivity and Born charges with their ground state, stopped by an error (6 atoms, 75 k-points): 41 s on 16 vCPUs (Intel Xeon).", "Our DFT code, HSE06 DFPT permittivity and Born charges with their ground state (6 atoms, 75 k-points): 8.2 min on 16 vCPUs (AMD EPYC).", "Our DFT code, r²SCAN DFPT Γ-point phonons with their ground state (6 atoms, 75 k-points): 5.8 min on 4 vCPUs (Intel Xeon).", "pydefect, finite-size charge corrections, 28 runs: 2 to 3 s each on 4 vCPUs, summing to 66 s.", "Its runs, timed or not, include those on the perfect crystal, and any on an element, but not those behind its hull of competing phases."]}}